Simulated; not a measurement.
{"formula": "CePdSn", "space_group": "Pnma", "property": "band gap", "method": {"name": "HSE06, without phonons or spin–orbit coupling", "program": "dft", "known_error": "In our tests HSE06 closed several narrow gaps, of up to 0.3 eV, and an optical one of 0.75 eV. A zero can also be false where the real crystal has a lower symmetry."}, "notes": ["The remaining notes are on the crystal's structure and ground state.", "r²SCAN leaves the 4f electron of trivalent Ce at the Fermi level, which can make an insulator a metal. A partly filled 4f shell has several states in r²SCAN, and a calculation can end in one that is up to 0.1 eV per atom above the lowest.", "r²SCAN can give a metal moments that are too large, or that the real one lacks, and can choose the wrong order."], "values": {"band_gap_eV": 0.0}, "structure": {"cell": {"a": 7.559, "b": 4.736, "c": 7.964}, "sites": [["Ce", "4c", -0.0135, 0.25, 0.204], ["Pd", "4c", 0.2037, 0.25, 0.5831], ["Sn", "4c", 0.3129, 0.25, 0.9123]], "relaxed_in": "r²SCAN", "starting_structure": "a measured one from the Crystallography Open Database"}, "ground_state": {"method": "r²SCAN", "program": "dft", "energy_above_hull_meV_per_atom": 0, "band_gap_eV": 0.0, "band_gap_with_spin_orbit_eV": 0.0, "magnetic_order": "antiferromagnetic"}, "run_times": {"this_property": ["HSE06 single point with band energies, 2 runs (24 atoms, 36 k-points, bands at 12 k-points, spin-polarised): 52 to 92 min each on 32 vCPUs (AMD EPYC).", "PBEsol+U single point, with its SCF unconverged (24 atoms, 4 k-points, spin-polarised): 9.8 min on 4 vCPUs (AMD EPYC).", "PBEsol+U single point, 2 runs (24 atoms, 4 k-points, spin-polarised): 67 s to 10 min each on 4 vCPUs (AMD EPYC).", "PBEsol+U search for the lowest filling of the orbitals (24 atoms, 4 k-points, spin-polarised, light settings): 6.1 min on 4 vCPUs (AMD EPYC).", "Together these used 78 vCPU-hours."]}}